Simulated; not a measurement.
{"formula": "ZnGeAs2", "space_group": "I-42d", "property": "sound speeds, the Debye temperature, and rough estimates of the thermal conductivity", "method": {"name": "Christoffel's equation for sound, starting from the crystal as relaxed in rVV10", "program": "VASP 6.6.1", "run_in": "rVV10", "by_quantity": ["Debye temperature, longitudinal speed of sound, transverse speed of sound: rVV10, from the elastic constants"], "in_general": "The elastic constants, from strained cells in the ground state's own method, give the speeds and the Debye temperature. Cahill's model gives the conductivity of a glass, and Slack's formula a rough one for the crystal, with no scattering calculated and the anharmonicity guessed from Poisson's ratio. In our test on 51 measured crystals, with r²SCAN's elastic constants, Slack's was typically off by a factor of 2.6, either way. The ground state's own program gives the stresses. Our own scripts fit the elastic constants to them, and apply the published formulas."}, "values": {"longitudinal_sound_speed_of_a_polycrystal_in_km/s": 4.56, "shear_sound_speed_of_a_polycrystal_in_km/s": 2.64, "Debye_mean_of_the_sound_speeds_in_km/s": 2.91, "highest_sound_speed_in_any_direction_in_km/s": 4.86, "lowest_sound_speed_in_any_direction_in_km/s": 2.16, "acoustic_impedance_of_a_polycrystal_in_MRayl": 22.7, "Debye_temperature_from_the_elastic_constants_in_K": 300, "least_lattice_thermal_conductivity_at_300_K_by_Cahill's_model_in_W/(m_K)": 0.62, "lattice_thermal_conductivity_at_300_K_by_Slack's_formula_in_W/(m_K)": null}, "structure": {"cell": {"a": 5.787, "c": 11.447}, "sites": [["Zn", "4a", 0, 0, 0], ["Ge", "4b", 0, 0, 0.5], ["As", "8d", 0.2487, 0.25, 0.125]], "relaxed_in": "rVV10", "starting_structure": "a measured one from the Crystallography Open Database"}, "notes_on_the_results": {"notes": ["Sound, from the elastic constants by VASP's rVV10: in a polycrystal 4.56 km/s lengthwise and 2.64 in shear, from a bulk modulus of 57.3 GPa, a shear modulus of 34.8 GPa and a density of 4.99 g/cm³. Its acoustic impedance is 22.7 MRayl.", "The three waves' speeds in km/s are 4.22, 3.03 and 2.99 along a; 4.20, 3.03 and 3.03 along c. Over all directions they range from 2.16 to 4.86.", "Debye temperature: 300 K, from a mean speed of 2.91 km/s, which is over the single crystal's directions and weights the slowest waves most.", "Cahill's model gives 0.62 W/(m K) at 300 K for the conductivity that its lattice would have as a glass, which is roughly the least that it could have.", "In rVV10 it is a metal, whose electrons carry and scatter heat, so Slack's estimate is left out."]}, "run_times": {"this_calculation": ["The learned potential PET-OMat, finite-difference Hessian to precondition DFT's relaxation, 4 runs (8 atoms): 8 to 10 s each on 4 vCPUs (Intel Xeon), summing to 36 s.", "VASP, rVV10 relaxation in a fixed cell for the elastic constants, 4 runs (8 atoms, 12×12×12 k-mesh, 3 steps): 12 to 44 min each on 16 vCPUs (AMD EPYC), summing to 1.7 h.", "Together these used 27 vCPU-hours."]}}